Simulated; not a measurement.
{"formula": "BaCaPa2O7", "space_group": "I-4m2", "property": "refractive index and optical absorption", "method": {"name": "r²SCAN by independent particles, moved to HSE06's gap, without excitons, local fields, phonons or spin–orbit coupling", "program": "dft", "known_error": "In our tests on 54 crystals with direct gaps over 1.2 eV, it missed the refractive index measured below the gap by 3% on average, while Abbe numbers were about a quarter too high, and absorption near the edge was often only half the measured."}, "notes": ["If p, d or f levels of Pa form a band edge, spin–orbit coupling mixes them, which can brighten a weak or forbidden transition, though not one that parity forbids, and can shrink the spread between polarisations. r²SCAN misplaces the f levels of Pa, so the transitions from or to them are unreliable.", "The onsets share the error of HSE06's gap. In our three tests on gaps that end in an empty f level, HSE06 without spin–orbit coupling lay 0 to 1.1 eV above the measured optical gap.", "The remaining notes are on the crystal's structure and ground state.", "Few compounds of Pa have been made, so a missing competing phase is likelier than usual.", "Where empty 5f levels set the gap, that in r²SCAN can be far narrower than a hybrid functional's, and we haven't tested it against measurement.", "With spin–orbit coupling a gap in r²SCAN is usually too narrow, so it needn't be nearer the real one than the gap without."], "caution": "Some of these results are doubtful; see the notes after them.", "values": {"refractive_index_at_long_wavelengths": 1.9, "electronic_permittivity": 3.61, "refractive_index_at_589_nm": 1.93, "refractive_index_at_589_nm_by_polarisation": {"across c": 1.92, "along c": 1.96}, "birefringence_at_long_wavelengths": 0.041, "birefringence_at_589_nm": 0.042, "abbe_number": 38, "onset_of_direct_absorption_at_1_per_μm_eV": 5.48, "onset_above_band_gap_eV": 0.43, "onset_of_direct_absorption_at_10_per_μm_eV": 5.81, "direct_absorption_at_589_nm_per_μm": 0, "efficiency_of_an_ideal_solar_cell_0.5_μm_thick_by_direct_absorption_percent": 0.0}, "structure": {"cell": {"a": 4.378, "c": 20.247}, "sites": [["Ba", "2a", 0, 0, 0], ["Ca", "2c", 0, 0.5, 0.25], ["Pa", "4e", 0, 0, 0.3897], ["O", "2b", 0, 0, 0.5], ["O", "4e", 0, 0, 0.2894], ["O", "4f", 0, 0.5, 0.1107], ["O", "4f", 0, 0.5, 0.5898]], "relaxed_in": "r²SCAN", "starting_structure": "a calculated one from the Alexandria database"}, "ground_state": {"method": "r²SCAN", "program": "dft", "energy_above_hull_meV_per_atom": 98, "magnetic_order": "none"}, "notes_on_the_results": {"notes": ["Every transition is moved up by 1.49 eV, which makes the least direct gap 5.05 eV, as in HSE06. That is also its band gap.", "The transition across r²SCAN's least direct gap, at Γ, is weak: its Kane energy 2|p|²/m is 0.02 eV, as a mean over polarisations (0.03 across c and 0.00 along c). That is summed over the 2 transitions within about 0.03 eV of the lowest. The first transition at that point whose mean Kane energy is 1 eV or more lies 2.44 eV higher.", "Direct absorption that is under 1 per μm, but can still matter in a thick piece, begins at the least direct gap of 5.05 eV.", "Some polarisation reaches 1 per μm at 5.41 eV, and at 5.51 eV all of them do, a spread of 0.10 eV. By axis, it is first reached at 5.51 eV across c and 5.41 eV along c.", "Up to 12 eV, the mean ε₂, smoothed by 0.1 eV, has peaks of 3.8 at 6.8 eV, 4.2 at 8.0 eV and 5.1 at 9.6 eV.", "Spin–orbit coupling, which is left out, narrows the least direct gap by 0.40 eV, and may move the onsets by as much."]}, "run_times": {"this_property": ["HSE06 single point with band energies (11 atoms, 25 k-points, bands at 5 k-points): 53 s on 16 vCPUs (Intel Xeon).", "r²SCAN single point with independent-particle optics (11 atoms, 100 k-points, 50-point k-mesh for the optics, 118 bands, k·p interpolation between the k-points): 58 s on 4 vCPUs (Intel Xeon).", "r²SCAN single point with independent-particle optics (11 atoms, 100 k-points, 1 k-point for the optics, 56 empty bands): 22 s on 4 vCPUs (Intel Xeon).", "Together these used 19 vCPU-minutes."]}}